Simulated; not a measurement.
{"formula": "Cu2HgIn2S5", "space_group": "Cm", "property": "Seebeck coefficient against doping and temperature", "of": {"carriers": "electrons"}, "method": {"name": "Boltzmann equation at a constant relaxation time, on r²SCAN's bands with spin–orbit coupling", "program": "The DFT code and BoltzTraP2 26.3.1", "known_error": "In our tests on six undoped semimetals at 300 K, it had the wrong sign in four, and missed the measured coefficients by 9 to 177 μV/K. In later tests with the DFT code on ScAs and WSi₂, whose bands overlap by over 1 eV, it had the right signs, and missed their small coefficients by up to 7 μV/K. In our tests on 18 doped crystals with gaps under 1 eV in r²SCAN, it missed 76 measured coefficients by 24 μV/K in the median, and nine in ten by under 100. Our checks add no k-points between the lines that a note describes, so a value can occasionally be off by several times what they show, above all where many bands cross near an edge, as in a supercell."}, "notes": ["The undoped values hang on the gap, and the coefficient above all on the assumption that electrons and holes have the same relaxation time.", "Each mass is that of one parabolic band with as many electrons and the same conductivity or Seebeck coefficient. Those are of the electrons alone, and count the undoped crystal's own among them.", "The values without an axis are for grains of all orientations side by side. In so low a symmetry the axes are the conductivity's principal ones, which are found anew at each doping and temperature.", "While one sign of carrier conducts, the coefficient depends on how the relaxation time changes with energy, and not on its length. The second set of values has scattering in proportion to the density of states, which in doped crystals missed measurements by more, nearly always falling short, and sometimes had the wrong sign.", "Doping only moves the Fermi level in the static crystal's bands, which is crude at 10²¹ per cm³. Phonon drag and polarons are left out, and whether the crystal can be so doped or so heated isn't calculated.", "The remaining notes are on the crystal's structure and ground state.", "r²SCAN puts Cu's and Ag's filled d levels too high, so such a compound's gap is typically 0.6 to 1.1 eV too narrow, and can close."], "caution": "Some of these results are doubtful; see the notes after them.", "structure": {"cell": {"a": 20.693, "b": 3.966, "c": 5.594, "beta": 105.4}, "sites": [["Cu", "2a", 0, 0, 0], ["Cu", "2a", 0.1904, 0, 0.1943], ["Hg", "2a", 0.4031, 0, 0.4162], ["In", "2a", 0.5949, 0, 0.6054], ["In", "2a", 0.7924, 0, 0.8068], ["S", "2a", 0.0946, 0, 0.3321], ["S", "2a", 0.2857, 0, 0.526], ["S", "2a", 0.4997, 0, 0.7936], ["S", "2a", 0.6939, 0, 0.9818], ["S", "2a", 0.9012, 0, 0.1216]], "relaxed_in": "r²SCAN", "starting_structure": "a calculated one, made by putting other elements into a structure from the Materials Project or the Crystallography Open Database and relaxing it with the learned potential PET-OMat"}, "values": {"net_doping_per_cm3": [1e+18, 1e+19, 1e+20, 1e+21], "seebeck_coefficient_microvolt_per_K": {"300 K": [-55, -61, -25, null], "600 K": [-58, -81, -51, null], "900 K": [-63, -76, -74, null]}, "seebeck_coefficient_with_scattering_by_density_of_states_microvolt_per_K": {"300 K": [-37, -10, 0, null], "600 K": [-39, -27, -1, null], "900 K": [-39, -34, -4, null]}, "seebeck_coefficient_by_axis_microvolt_per_K": {"best conducting": {"300 K": [5, -63, -25, null], "600 K": [16, -94, -51, null], "900 K": [8, -94, -75, null]}, "second": {"300 K": [-83, -54, -25, null], "600 K": [-85, -41, -50, null], "900 K": [-87, -19, -74, null]}, "third": {"300 K": [-111, -66, -26, null], "600 K": [-125, -110, -51, null], "900 K": [-125, -120, -73, null]}}, "conductivity_over_relaxation_time_1e18_per_ohm_m_s": {"300 K": [0.84, 2.1, 11, null], "600 K": [2.0, 2.5, 10, null], "900 K": [3.5, 3.8, 10, null]}, "conductivity_over_relaxation_time_by_axis_1e18_per_ohm_m_s": {"best conducting": {"300 K": [1.0, 2.3, 12, null], "600 K": [2.3, 2.7, 11, null], "900 K": [3.8, 4.1, 11, null]}, "second": {"300 K": [0.83, 2.0, 10, null], "600 K": [2.0, 2.5, 10, null], "900 K": [3.6, 4.0, 9.9, null]}, "third": {"300 K": [0.66, 1.9, 9.4, null], "600 K": [1.7, 2.3, 9.3, null], "900 K": [3.0, 3.5, 9.0, null]}}, "undoped_seebeck_coefficient_microvolt_per_K": {"300 K": -41, "600 K": -54, "900 K": -61}, "undoped_seebeck_coefficient_with_scattering_by_density_of_states_microvolt_per_K": {"300 K": -44, "600 K": -41, "900 K": -40}, "undoped_seebeck_coefficient_by_axis_microvolt_per_K": {"best conducting": {"300 K": 31, "600 K": 24, "900 K": 12}, "second": {"300 K": -78, "600 K": -83, "900 K": -86}, "third": {"300 K": -117, "600 K": -127, "900 K": -125}}, "undoped_conductivity_over_relaxation_time_1e18_per_ohm_m_s": {"300 K": 0.78, "600 K": 1.9, "900 K": 3.5}, "undoped_conductivity_over_relaxation_time_by_axis_1e18_per_ohm_m_s": {"best conducting": {"300 K": 1.0, "600 K": 2.3, "900 K": 3.8}, "second": {"300 K": 0.75, "600 K": 2.0, "900 K": 3.6}, "third": {"300 K": 0.58, "600 K": 1.6, "900 K": 3.0}}, "undoped_carriers_of_each_sign_per_cm3": {"300 K": 2.3e+18, "600 K": 8.7e+18, "900 K": 2e+19}, "fermi_level_above_the_conduction_band_bottom_eV": {"300 K": [0.08, 0.17, 0.48, null], "600 K": [0.14, 0.18, 0.47, null], "900 K": [0.2, 0.22, 0.46, null]}, "conductivity_mass_in_electron_masses": {"300 K": [0.099, 0.14, 0.27, null], "600 K": [0.15, 0.16, 0.27, null], "900 K": [0.19, 0.2, 0.28, null]}, "seebeck_mass_in_electron_masses": {"300 K": [0.072, 0.098, 0.18, null], "600 K": [0.1, 0.11, 0.18, null], "900 K": [0.13, 0.14, 0.19, null]}, "highest_power_factor_over_relaxation_time_1e10_W_per_m_K2_s": {"300 K": 0.77, "600 K": 2.7, "900 K": 5.5}, "doping_at_that_power_factor_per_cm3": {"300 K": 1e+19, "600 K": 5e+19, "900 K": 1e+20}, "seebeck_coefficient_at_that_power_factor_microvolt_per_K": {"300 K": -56, "600 K": -63, "900 K": -71}, "gap_of_these_bands_eV": 0.0}, "ground_state": {"method": "r²SCAN", "program": "dft", "energy_above_hull_meV_per_atom": 13, "magnetic_order": "none"}, "notes_on_the_results": {"notes": ["The undoped crystal's own electrons and holes change the coefficient by 10 μV/K or more up to 10¹⁸ per cm³ at 300 K, up to 10¹⁹ at 600 K and up to 10¹⁹ at 900 K, and the second set's often at heavier doping and lower temperature too. Those values hang on the gap, and on giving electrons and holes the same relaxation time. r²SCAN can close a real gap.", "The bands have next to no gap or overlap, against a gap or overlap of under 0.05 eV without spin–orbit coupling. A narrow gap or an overlap can change much with the method, and these results with it.", "Within 0.3 eV of their bottom, the conduction bands have minima at Γ (one valley).", "The sums count the calculated bands' states within 1.2 eV of the band edges, with BoltzTraP2's limit on the Fermi function's argument (fd._FD_XMAX) set to 60. For the second set, our script finds the mean squared velocity at each energy in bins of 0.005 meV, on up to eight randomly shifted k-meshes.", "BoltzTraP2 interpolated the bands from 890 k-points that symmetry leaves distinct, and misses further points near the edges by about 1 meV. The crystal's lattice planes lie up to 10.0 Å apart, so each k-point near a band edge was put on a line of 16 across the zone, at right angles to those planes. As a check, the sums were repeated with lines of half as many, and with a Fourier series that is smoother from one line to the next, and on a coarser mesh of the interpolated bands, each time with other random shifts. That changes the given tables of Seebeck coefficients and conductivities by 4% or less, with a coefficient's size taken as at least 86 μV/K and at most 500.", "If the real crystal has a gap, even HSE06 may leave it too narrow or closed, since the structure was relaxed without one, which can move the bonds that set it.", "A null Seebeck coefficient at one doping is where the Fermi level would lie over 0.5 eV beyond the gap, which wasn't calculated.", "The highest power factor is sought among the dopings of 10¹⁷ to 10²¹ per cm³ that give the coefficient the carriers' own sign, and leave the Fermi level within 0.5 eV of the gap. At 300, 600 and 900 K its coefficient is under 100 μV/K in size, so the carriers' own conduction of heat would leave a poor thermoelectric."]}, "run_times": {"this_property": ["r²SCAN+SOC single point with band energies, 7 runs (10 atoms, 288 k-points): from 46 s (bands at 14 k-points) to 5.8 min (bands at 227 k-points) on 16 vCPUs, summing to 20 min.", "BoltzTraP2, band interpolation and Boltzmann transport, 4 runs (10 atoms, 14 bands): from 71 s to 2.4 min (both of those: 890 irreducible k-points) on 4 vCPUs (AMD EPYC), summing to 7.2 min.", "BoltzTraP2, band interpolation and search for valleys (10 atoms, 14 bands, 214 irreducible k-points): 21 s on 4 vCPUs (AMD EPYC).", "Together these used 5.8 vCPU-hours."]}}